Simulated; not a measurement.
{"formula": "NaSr3MoO6", "space_group": "C2/c", "property": "Bader charges", "method": {"name": "r²SCAN+U (U = 2.7 eV on Mo), with Bader's analysis of the density", "program": "our DFT code", "known_error": "In our tests on over 100 crystals, our DFT code's and VASP's mean charges of an element differed by 0.01 e in the median, and by about 0.3 e at most, in perchlorates, where our DFT code's match a calculation with all the electrons."}, "notes": ["Sites are numbered by element in the order of the structure's list, and are given only where an element's atoms differ by 0.05 e or more.", "A Bader charge is not an oxidation state: in a salt it's usually smaller, and in an alloy it also counts how the atoms share the space.", "Our own script averages the atoms' charges, and gives any maximum of the density on a bond between two like atoms of a non-metal or metalloid to those atoms.", "The remaining notes are on the crystal's structure and ground state.", "The gap in r²SCAN+U may be too narrow, but a U on Mo or W can also open a gap in a crystal that is really a metal.", "r²SCAN+U can choose the wrong magnetic order, or give one to a crystal that really has none.", "A U can give moments to a compound with one d electron that really has none, as it does the metal SrVO₃, and VO₂, whose ions really pair.", "With a U, an order of the d orbitals can distort a crystal far more than it really does."], "structure": {"cell": {"a": 9.606, "b": 9.769, "c": 6.718, "beta": 91.95}, "sites": [["Na", "4e", 0, 0.7431, 0.25], ["Sr", "4e", 0, 0.3963, 0.25], ["Sr", "8f", 0.1743, 0.0706, 0.3949], ["Mo", "4c", 0.25, 0.25, 0], ["O", "8f", 0.0709, 0.1491, 0.0522], ["O", "8f", 0.1403, 0.4204, 0.9243], ["O", "8f", 0.2405, 0.1894, 0.727]], "relaxed_in": "r²SCAN+U (U = 2.7 eV on Mo)", "starting_structure": "a guess, made by putting other elements into another crystal's structure, and relaxing or resizing it with learned potentials"}, "values": {"mean_charges_e": {"Na": 0.86, "Sr": 1.59, "Mo": 2.57, "O": -1.37}, "charges_of_unlike_sites_e": {"O1": -1.38, "O2": -1.39, "O3": -1.33}, "mean_basin_volumes_Å3": {"Na": 8.0, "Sr": 16.7, "Mo": 9.2, "O": 15.0}}, "ground_state": {"method": "r²SCAN+U", "program": "our DFT code", "energy_above_hull_meV_per_atom": 0, "magnetic_order": "ferromagnetic"}, "notes_on_the_results": {"notes": ["The remaining notes are on the crystal's structure and ground state.", "The crystal's relaxation began in space group R-3c with 22 atoms in the primitive cell, and didn't keep that symmetry."]}, "run_times": {"this_property": ["Our DFT code, r²SCAN+U single point with Bader charges (22 atoms, 128 k-points, spin-polarised): 45 s on 16 vCPUs (Intel Xeon)."]}}